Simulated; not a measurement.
{"formula": "Ag3ZnSn", "space_group": "P2_1/m", "property": "relaxed structure and formation energy", "method": {"name": "r²SCAN", "program": "dft", "known_error": "On alloys and other crystals with few anions or none in our tests, it missed measured formation enthalpies by 0.05 eV per atom and volumes by 1.5% on average. Its competing phases and elements may have used any of our builds. Put on one zero, their energies agreed within 0.13 meV per atom in nine of ten, but about one magnetic run in fifty ended in another state."}, "notes": ["A learned potential took the relaxation's first steps, and DFT finished it. No distortion of lower symmetry was looked for, except any that an order of spins or orbitals brings, so the crystal may be unstable against one.", "The values with spin–orbit coupling rest on a further run, with no atom moved. All the others leave it out.", "The hull is built from a list of measured and predicted phases of these elements, in the same method. Most of those were relaxed by a learned potential and then loosely by DFT, which in a few left the potential's cell as it was.", "In our tests the cohesive energies of 22 transition metals missed by 0.4 eV per atom on average, and a compound carries its elements' errors in proportion.", "The states at the Fermi level are averaged over about 0.1 eV.", "A label such as Ag1 counts that element's sites, in the structure's order.", "The formation energy is relative to fcc Ag, hcp Zn and grey Sn.", "Our list of phases has no other structure of this formula, so none was compared.", "r²SCAN puts grey tin, the reference for Sn, about 0.1 eV per atom too far below white tin, the metal (against the real difference in Mehl et al., arXiv:2010.07168). So a metal's formation energy can be about 0.1 eV too high for each Sn atom, as our fit to measured intermetallics also finds, with a wide scatter. That changes its energy above the hull only where elemental Sn is a competing phase."], "values": {"formation_energy_eV_per_atom": 0.037, "energy_above_hull_meV_per_atom": 60, "cohesive_energy_eV_per_atom": 2.63, "band_gap_eV": 0.0, "states_at_fermi_level_per_eV_per_atom": 0.3, "unenhanced_sommerfeld_coefficient_mJ_per_K2_per_mol_of_atoms": 0.71, "density_g_per_cm3": 9.0, "volume_Å3_per_atom": 18.73, "magnetic_order": "none", "formation_energy_with_spin_orbit_eV_per_atom": 0.038, "band_gap_with_spin_orbit_eV": 0.0, "states_at_fermi_level_with_spin_orbit_per_eV_per_atom": 0.3, "dimensions_of_bonding": 3, "is_polar": false, "nearest_neighbours_Å": {"Zn–Zn": 2.57, "Ag–Zn": 2.67, "Ag–Sn": 2.82}, "neighbours": {"Ag1": "3 Zn (2 at 2.75 and 1 at 3.12 Å), 6 Ag at 2.83 to 3.02 Å and 3 Sn (2 at 3.10 and 1 at 3.13 Å)", "Ag2": "3 Zn (1 at 2.69 and 2 at 2.79 Å), 3 Sn (1 at 2.82 and 2 at 2.97 Å) and 4 Ag (1 at 2.83, 1 at 2.89 and 2 at 2.93 Å)", "Ag3": "1 Zn at 2.67 Å, 8 Ag at 2.88 to 3.02 Å and 3 Sn (2 at 2.92 and 1 at 2.99 Å) [cuboctahedron]", "Zn": "2 Zn at 2.57 Å, 7 Ag at 2.67 to 3.12 Å and 1 Sn at 3.02 Å", "Sn": "9 Ag at 2.82 to 3.13 Å and 1 Zn at 3.02 Å"}, "shortest_distances_of_other_pairs_Å": {"Sn–Sn": 3.91}, "lowest_mixture_of_other_formulas": [{"formula": "Ag2Zn", "space_group": "P-62m", "share_of_atoms": 0.6, "formation_energy_eV_per_atom": -0.038, "structure_is_from": "Alexandria"}, {"formula": "Ag", "share_of_atoms": 0.2}, {"formula": "Sn", "share_of_atoms": 0.2}], "energy_above_that_mixture_meV_per_atom": 60}, "structure": {"cell": {"a": 6.751, "b": 4.206, "c": 6.876, "beta": 106.39}, "sites": [["Ag", "2e", 0.0014, 0.25, 0.3532], ["Ag", "2e", 0.326, 0.25, 0.1673], ["Ag", "2e", 0.6647, 0.25, 0.5337], ["Zn", "2e", 0.9555, 0.25, 0.8892], ["Sn", "2e", 0.3504, 0.25, 0.7652]], "relaxed_in": "r²SCAN", "before_relaxation": {"source": "a calculated one from the Alexandria database", "space_group": "P2_1/m", "cell": {"a": 6.824, "b": 4.228, "c": 6.967, "beta": 105.8}, "sites": [["Ag", "2e", 0.0032, 0.25, 0.3547], ["Ag", "2e", 0.3284, 0.25, 0.1668], ["Ag", "2e", 0.6635, 0.25, 0.5333], ["Zn", "2e", 0.9513, 0.25, 0.8899], ["Sn", "2e", 0.346, 0.25, 0.7652]]}}, "notes_on_the_results": {"notes": ["No lower state came from starting with parallel or opposed spins."]}, "run_times": {"relaxation_and_ground_state": ["The learned potential PET-MAD, first guess at the structure, which DFT may not use (10 atoms): 13 s on 4 vCPUs (Intel Xeon).", "r²SCAN single point, 6 runs (10 atoms): from 17 s (180 k-points, light settings) to 20 s (200 k-points, light settings) on 4 vCPUs (Intel Xeon), summing to 1.9 min.", "r²SCAN single point, 9 runs: from 12 s (10 atoms, 180 k-points, spin-polarised, light settings) to 52 s (20 atoms, 100 k-points, spin-polarised, light settings) on 16 vCPUs (Intel Xeon), summing to 3.7 min.", "r²SCAN relaxation, 2 runs (10 atoms, 5 steps): 21 s (210 k-points) and 41 s (480 k-points) on 16 vCPUs (Intel Xeon).", "r²SCAN single point with band energies (10 atoms, 240 k-points, bands at 333 k-points): 33 s on 16 vCPUs (Intel Xeon).", "r²SCAN single point with density of states (10 atoms, 120 k-points, 960-point k-mesh for the density of states): 16 s on 16 vCPUs (Intel Xeon).", "r²SCAN+SOC single point with density of states (10 atoms, 120 k-points, 960-point k-mesh for the density of states): 71 s on 16 vCPUs (Intel Xeon).", "Together these used 1.9 vCPU-hours."]}}